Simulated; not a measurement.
{"reaction": "AlCl2(Me-amd) → AlCl2 + Me-amd", "what": "Loss of Me-amd from dichloro(N,N'-dimethylacetamidinato)aluminium as a radical, in the gas", "ligands": {"Me-amd": "N,N'-dimethylacetamidinato"}, "about": "Each species is calculated as one uncharged molecule in vacuum, in its lowest form found, whatever its form in a real solid, liquid or vapour. Molecules are chosen to fill series, and some have never been made.", "series": ["Loss of Me-amd from MCl2(Me-amd) as a radical, in the gas", "Loss of X from AlCl2X as a radical, in the gas", "Loss of Me-amd from Al(Me-amd)Z2 as a radical, in the gas"], "method": {"program": "The DFT code, in Gaussian basis sets, with all electrons and scalar relativity (X2C).", "structures": "Shapes, conformers and spins were searched with the learned potential OrbMol-v2. The lowest few of each spin were then relaxed in PBE0-D3(BJ), which also gave the harmonic vibrations. That used x2c-TZVPPall on C and H, and the energies' basis on other atoms.", "energies": "Single points on those structures, each with a search for lower electronic states, in x2c-TZVPPall (quadruple zeta from K on) with added diffuse functions, and with no counterpoise correction. Open shells are unrestricted, and so is a singlet where that lowers it. Each species has the spin that is lowest in ωB97M-V, which is the main method. ωB97M(2) is a double hybrid.", "CCSD(T)": "On restricted Hartree–Fock orbitals, in x2c-TZVPPall, plus MP2's change on going to x2c-QZVPPall with added diffuse functions. Hf to Hg instead have cc-pwCVTZ-PP and cc-pwCVQZ-PP, with core potentials. The valence is correlated, with any shells just under it, and the rest is frozen. It isn't extrapolated to a complete basis. Where CCSD(T)'s reference wasn't Hartree–Fock's lowest determinant, both runs of MP2 kept that reference, by maximum overlap. ", "thermal_terms": "An ideal gas at 1 bar, of rigid rotors with PBE0-D3(BJ)'s unscaled harmonic vibrations. The entropy of modes under about 100 cm⁻¹ is damped by Grimme's formula. Only one conformer counts, so entropies and free energies of floppy molecules are rough. All the methods share these terms, and the spin–orbit shift.", "charges_and_bond_orders": "Intrinsic charges and spin populations come from the DFT code's own form of intrinsic atomic orbitals, and bond orders are Wiberg–Mayer indices in similar orbitals.", "spin_orbit_coupling": "Only degenerate radicals' first-order lowering is counted, from their PBE0 orbitals, or for a free atom from the DFT code's built-in PBE atom."}, "check_against_measurements": "This reaction counts as unchecked, as the check had too few cases like it. On 36 measured main-group bond enthalpies (nearly all to H, halogens or alkyls, and none of them to Ga or In), ωB97M-V is off by a mean of 10 kJ/mol (3.1%), and passes the marks that were set beforehand.", "check_of_the_search": "Of 139 random reactions that were searched again, with 2.5 times the effort and other random starts, 0 of 263 species and 2 of 32 saddles came out over 4 kJ/mol lower. The largest fall in a barrier was 41 kJ/mol (13%). The reaction enthalpies moved by a mean of 0.1 kJ/mol (0.04%). That leaves out 1 whose repeat hadn't ended.", "doubts": ["Some of these results are doubtful; see the notes after them."], "products_less_reactants": {"enthalpy_at_298_K_kJ_per_mol": {"ωB97M-V": 521.0, "PBE0-D3(BJ)": 498.4, "r²SCAN-D4": 489.0, "ωB97M(2)": 520.6, "CCSD(T)": 518.5}, "agreement": "The 5 values agree on its sign. They span 32 kJ/mol, or 6% of ωB97M-V's.", "its_parts_kJ_per_mol": {"ωB97M-V electronic energy": 535.7, "spin–orbit shift": 0.0, "PBE0-D3(BJ) zero-point energy": -14.7, "heating to 298 K": 0.1}, "PBE0-D3(BJ)_entropy_at_298_K_J_per_mol_K": 192, "ωB97M-V_Gibbs_energy_at_1_bar_kJ_per_mol": {"298 K": 464, "500 K": 422, "700 K": 380}, "D3(BJ)_dispersion's_part_of_PBE0's_value_kJ_per_mol": 13.6}, "the_broken_bond_in_PBE0-D3(BJ)": {"ligand": "Me-amd", "binds": "by 2 of its 2 possible donor atoms", "distances_Å": {"Al–N": [1.894, 1.897]}, "sum_of_those_bonds'_orders": 0.98, "ligand's_intrinsic_charge_e": -0.28, "ligand's_Bader_charge_e": -0.78, "electronic_energy_to_part_the_unrelaxed_fragments_kJ_per_mol": 545, "their_relaxation_afterwards_kJ_per_mol": {"the rest": -1, "the ligand": -33}}, "ceilings_on_the_rate": {"method": "A rough ceiling, as no path was searched: the equilibrium constant, times the rate at which the two products would rejoin if every collision of hard spheres 5 Å across did so, and at most kT/h. A barrier to rejoining, a change of spin or the need to line up makes the real rate lower, perhaps by powers of ten. It's the forward rate alone, in the high-pressure limit, so a small molecule at a reactor's pressure can be far slower, and a surface far faster. The rates aren't checked against measurements, and an error of 10 kJ/mol changes one 8-fold at 300 °C. The methods share their entropies, whose error can be tenfold too, and isn't in the spread.", "200 °C": {"log10_of_the_rate_per_s": {"ωB97M-V": -37.5, "PBE0-D3(BJ)": -35.0, "r²SCAN-D4": -33.9, "ωB97M(2)": -37.4, "CCSD(T)": -37.2}, "spread_across_methods_in_powers_of_ten": 3.5, "in_ωB97M-V": {"set_by": "the products' parting", "ΔH_kJ_per_mol": 520, "log10_of_the_prefactor_of_exp(−ΔH/RT)_per_s": 19.9}}, "300 °C": {"log10_of_the_rate_per_s": {"ωB97M-V": -27.4, "PBE0-D3(BJ)": -25.3, "r²SCAN-D4": -24.4, "ωB97M(2)": -27.3, "CCSD(T)": -27.1}, "spread_across_methods_in_powers_of_ten": 2.9, "in_ωB97M-V": {"set_by": "the products' parting", "ΔH_kJ_per_mol": 519, "log10_of_the_prefactor_of_exp(−ΔH/RT)_per_s": 19.9}}, "400 °C": {"log10_of_the_rate_per_s": {"ωB97M-V": -20.3, "PBE0-D3(BJ)": -18.5, "r²SCAN-D4": -17.8, "ωB97M(2)": -20.2, "CCSD(T)": -20.1}, "spread_across_methods_in_powers_of_ten": 2.5, "in_ωB97M-V": {"set_by": "the products' parting", "ΔH_kJ_per_mol": 518, "log10_of_the_prefactor_of_exp(−ΔH/RT)_per_s": 19.9}}}, "species": [{"species": "AlCl2(Me-amd)", "name": "dichloro(N,N'-dimethylacetamidinato)aluminium", "formula": "C4H9AlCl2N2", "spin": "singlet", "starts_relaxed": {"by the learned potential": 24, "by DFT, until clearly higher": 1}, "in_PBE0-D3(BJ)": {"bonds_to_the_centre": [{"ligand": "Cl", "count": 2, "distances_Å": {"Al–Cl": 2.108}, "bond_order": 0.89, "relaxed_force_constant_N_per_m": 237, "ligand's_intrinsic_charge_e": -0.41}, {"ligand": "Me-amd", "count": 1, "binds": "by 2 of its 2 possible donor atoms", "distances_Å": {"Al–N": [1.894, 1.897]}, "sum_of_those_bonds'_orders": 0.98, "ligand's_intrinsic_charge_e": -0.28}], "angles_degrees": {"Cl–Al–Cl": [115], "Cl–Al–N": [116], "N–Al–N": [70]}, "centre's_charge_e": {"intrinsic": 1.09, "Bader": 2.46}, "dipole_moment_D": 6.61, "highest_filled_level_eV": -6.85, "orbital_gap_eV": 6.25, "zero_point_energy_kJ_per_mol": 355.9, "entropy_at_298_K_J_per_mol_K": 459, "strongest_harmonic_infrared_bands_[cm⁻¹,km/mol]": [[554, 201], [1440, 135], [1575, 105], [1594, 396], [3020, 136]], "atoms_Å": "Al 0.000 0.000 0.000; Cl -1.024 0.950 -1.579; Cl 0.928 1.291 1.385; C 2.135 -2.065 -1.158; N 0.983 -1.553 -0.471; C 0.100 -2.293 0.187; C 0.146 -3.772 0.321; N -0.843 -1.531 0.729; C -1.950 -2.041 1.485; H 1.863 -2.711 -1.998; H 2.702 -1.228 -1.560; H 2.800 -2.623 -0.492; H 0.363 -4.037 1.359; H -0.826 -4.201 0.074; H 0.906 -4.212 -0.318; H -1.628 -2.702 2.296; H -2.661 -2.591 0.858; H -2.486 -1.207 1.934"}}, {"species": "AlCl2", "name": "aluminium dichloride", "formula": "AlCl2", "spin": "doublet", "⟨S²⟩_in_ωB97M-V": 0.751, "starts_relaxed": {"by the learned potential": 8, "by DFT, until clearly higher": 3}, "in_PBE0-D3(BJ)": {"bonds_to_the_centre": [{"ligand": "Cl", "count": 2, "distances_Å": {"Al–Cl": 2.101}, "bond_order": 1.0, "relaxed_force_constant_N_per_m": 241, "ligand's_intrinsic_charge_e": -0.36}], "angles_degrees": {"Cl–Al–Cl": [119]}, "centre's_charge_e": {"intrinsic": 0.72, "Bader": 1.63}, "centre's_intrinsic_spin_population": 0.83, "dipole_moment_D": 1.49, "highest_filled_level_eV": -6.72, "orbital_gap_eV": 3.38, "zero_point_energy_kJ_per_mol": 7.0, "entropy_at_298_K_J_per_mol_K": 290, "strongest_harmonic_infrared_bands_[cm⁻¹,km/mol]": [[144, 7], [456, 46], [571, 169]], "atoms_Å": "Al 0.000 0.000 0.000; Cl 0.997 0.455 -1.792; Cl 0.917 -1.303 1.369"}}, {"species": "Me-amd", "name": "the neutral radical of the N,N'-dimethylacetamidinato ligand", "formula": "C4H9N2", "smiles": "C[N]C(C)=NC", "spin": "doublet", "⟨S²⟩_in_ωB97M-V": 0.786}], "notes_on_the_results": {"doubts": ["The DFT code warned of Me-amd in CCSD(T) (reference not lowest), so that method's value is less sure."]}, "run_times": ["search over shapes, conformers and spins, with the learned potential OrbMol-v2, 3 runs (3 to 18 atoms): 9 to 63 s each on 4 vCPUs (AMD EPYC).", "PBE0-D3(BJ) relaxations and vibrations, in the DFT code (18 atoms): 204 s on 8 vCPUs (AMD EPYC).", "single points in four functionals, with PBE0's charges and bond orders, in the DFT code (18 atoms): 131 s on 8 vCPUs (AMD EPYC).", "PBE0-D3(BJ) relaxations and vibrations, in the DFT code, 2 runs (3 to 15 atoms): 31 to 69 s each on 4 vCPUs (AMD EPYC).", "single points in four functionals, with PBE0's charges and bond orders, in the DFT code, 2 runs (3 to 15 atoms): 10 to 68 s each on 4 vCPUs (AMD EPYC).", "CCSD(T) in a triple-zeta basis, and MP2 in a quadruple-zeta one, in the DFT code, 3 runs (15 to 18 atoms): 411 to 522 s each on 16 vCPUs (AMD EPYC).", "CCSD(T) in a triple-zeta basis, and MP2 in a quadruple-zeta one, in the DFT code (3 atoms): 8 s on 4 vCPUs (AMD EPYC).", "PBE0-D3(BJ) single points of the two unrelaxed fragments, in the DFT code (15 atoms): 12 s on 4 vCPUs (AMD EPYC)."]}